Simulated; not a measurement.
{"formula": "Ba2SrTeO6", "space_group": "R-3", "property": "thermal expansion", "method": {"name": "the quasi-harmonic approximation to first order (Grüneisen's relation), by finite displacements in r²SCAN", "program": "The DFT code for the forces and stresses, with our own scripts for the phonons and their sums", "known_error": "In our test of r²SCAN on 31 insulators without moments, mostly simple and all bonded in three dimensions, the mean coefficient near 300 K was typically 9% from the measured one, and nine in ten were within 20%, while the seven whose axes were compared, all uniaxial, were typically 1 × 10⁻⁶/K off along an axis and 4 at worst, which a crystal that expands more may exceed."}, "notes": ["The phonons are frozen waves at 2 special wavevectors, in supercells of up to 40 atoms, with the crystal pulled and pushed by up to 0.8%.", "The modes and the stiffness are kept as at 0 K, so above 300 K a real crystal's coefficient usually rises further than these do.", "The full quasi-harmonic approximation, which lets the crystal soften as it swells, tends to overshoot in insulators. Here the full approximation takes each frequency as a straight line in the strain. In our test on seven cubic crystals, a fifth to a third of its rise over the first-order value came from that simplification.", "The listed modes are at the volume of 0 K, and their Grüneisen parameters are for pressure from all sides. A single mode's is less sure than a group's, above all at a low frequency.", "Left out are defects, melting and other changes of phase, and any anharmonicity beyond the modes' shift with strain.", "A mean coefficient is over the directions, and at one temperature unless a range is named. The bulk moduli are Reuss's bound. Those at 0 and 300 K are the static lattice's at those temperatures' volumes, so they have only the softening that comes from swelling. The modes are grouped by frequency, and their Grüneisen parameters are weighted by heat capacity. Those, the thermal pressures and any compliances are at the volume of 0 K with zero-point motion, and the mean coefficient is the thermal pressure over three times the modulus there.", "Wavevectors q are in the reciprocal axes of the conventional cell.", "The values leave out spin–orbit coupling.", "The remaining notes are on the crystal's structure and ground state.", "The gap in r²SCAN is typically 20 to 30% too narrow, by our tests."], "caution": "Some of these results are doubtful; see the notes after them.", "structure": {"cell": {"a": 6.113, "c": 14.745}, "sites": [["Ba", "6c", 0, 0, 0.2516], ["Sr", "3a", 0, 0, 0], ["Te", "3b", 0, 0, 0.5], ["O", "18f", 0.0399, 0.4721, 0.2422]], "relaxed_in": "r²SCAN", "starting_structure": "a calculated one from the Materials Project"}, "values": {"mean_linear_expansion_at_300_K_1e-6_per_K": 9.5, "expansion_by_axis_at_300_K_1e-6_per_K": {"a": -0.7, "b": -0.7, "c": 30}, "thermal_pressure_by_axis_at_300_K_MPa_per_K": {"a": 2.1, "b": 2.1, "c": 4.7}, "compliances_at_0_K_per_TPa": {"S11 + S12": 5.86, "S13": -2.85, "S33": 9.07}, "mean_linear_expansion_by_temperature_1e-6_per_K": {"100 K": 6.2, "200 K": 8.4, "300 K": 9.5, "400 K": 10.1, "500 K": 10.5, "700 K": null, "1000 K": null, "1300 K": null}, "mean_linear_expansion_from_300_to_1000_K_1e-6_per_K": null, "fully_quasi_harmonic_expansion_at_300_K_1e-6_per_K": 10.3, "mean_gruneisen_parameter_at_300_K": 1.44, "mean_frequency_by_third_of_the_modes_cm-1": {"lowest": 89, "middle": 243, "highest": 551}, "gruneisen_parameter_by_third_of_the_modes": {"lowest": 1.9, "middle": 1.2, "highest": 1.0}, "part_of_mean_expansion_by_third_of_the_modes_1e-6_per_K": {"lowest": 5.1, "middle": 2.9, "highest": 1.5}, "thermal_pressure_at_300_K_MPa_per_K": 3.0, "zero_point_swelling_percent_of_volume": 0.6, "volume_at_300_K_Å3_per_atom": 16.1, "density_at_300_K_g_per_cm3": 6.04, "static_bulk_modulus_GPa": 109, "bulk_modulus_at_0_K_GPa": 106, "bulk_modulus_at_300_K_GPa": 104, "heat_capacity_at_constant_pressure_at_300_K_J_per_K_mol_atoms": 20.6, "specific_heat_at_300_K_J_per_g_K": 0.352, "calculated_wavevectors": [{"at": "q = (0, 1/2, 1/4)", "percent_of_zone": 75.0, "modes_as_cm-1_and_gruneisen_parameter": [[54, 1.0], [65, 3.0], [68, 1.6], [77, 2.6], [84, 2.3], [88, 2.1], [99, 1.4], [119, 1.6], [120, 1.6], [127, 1.8], [145, 0.7], [165, 2.0], [181, 2.19], [189, 1.84], [191, 2.08], [255, 0.59], [268, 0.53], [287, 0.93], [369, 0.46], [377, 0.42], [380, 0.46], [388, 0.5], [429, 0.61], [447, 0.55], [590, 1.51], [603, 1.48], [630, 1.47], [632, 1.46], [698, 1.26], [717, 1.17]]}, {"at": "q = (0, 0, 3/4)", "percent_of_zone": 25.0, "modes_as_cm-1_and_gruneisen_parameter": [[47, 1.6], [47, 1.6], [73, 1.8], [73, 1.8], [76, 2.8], [85, 1.9], [105, 2.0], [105, 2.0], [122, 1.1], [122, 2.8], [122, 2.8], [152, 1.8], [187, 1.84], [187, 1.84], [217, 1.35], [258, 0.59], [258, 0.59], [281, 0.88], [373, 0.41], [373, 0.41], [392, 0.55], [392, 0.55], [396, 0.48], [433, 0.49], [589, 1.52], [589, 1.52], [631, 1.49], [631, 1.49], [707, 1.21], [721, 1.17]]}]}, "ground_state": {"method": "r²SCAN", "program": "dft", "energy_above_hull_meV_per_atom": 0, "magnetic_order": "none"}, "notes_on_the_results": {"notes": ["As a check, a set that samples the zone more coarsely (one special wavevector, in a supercell of 20 atoms) gives a mean coefficient of 9.5 × 10⁻⁶/K and a mean Grüneisen parameter of 1.44, both at 300 K. Along an axis the two sets' coefficients differ by up to 0.2 × 10⁻⁶/K. Both sets were chosen by the learned potentials PET-OMAD and PET-MAD, which give 10.1 and 9.9 × 10⁻⁶/K for the mean coefficient at 300 K, on structures that the potentials relaxed and DFT didn't.", "By 700 K its length along an axis has changed by over 1.7%, beyond which this first-order theory isn't trusted. At face value, and if the crystal stays solid, its mean coefficients in 10⁻⁶/K are 10.8 at 700 K, 11.0 at 1000 K, 11.1 at 1300 K and an average of 10.6 from 300 to 1000 K, none of which is counted as a result.", "In the coarser set of wavevectors, the Grüneisen parameters of the groups of modes differ by up to 0.02, and their mean frequencies by up to 1%.", "No mode at these wavevectors has a negative Grüneisen parameter.", "In DFT the crystal has no imaginary mode at the wavevectors that were calculated for these numbers, near the volume that zero-point motion gives it. It is stable throughout the zone in the learned potentials PET-OMAD, PET-MAD and PET-OMat, on structures that the potentials relaxed and DFT didn't.", "A separate calculation of its harmonic spectrum, by frozen waves, found no imaginary mode at its own wavevectors."]}, "run_times": {"this_property": ["The learned potential PET-OMAD, relaxation, and quasi-harmonic phonons in supercells (10-atom unit cell): 49 s on 4 vCPUs (AMD EPYC).", "The learned potential PET-MAD, relaxation, and quasi-harmonic phonons in supercells (10-atom unit cell): 93 s on 4 vCPUs (AMD EPYC).", "The learned potential PET-OMat, relaxation, and quasi-harmonic phonons in supercells (10-atom unit cell): 48 s on 4 vCPUs (AMD EPYC).", "r²SCAN single point, 90 runs: from 6 s (10 atoms, 5×5×5 k-mesh) to 35 s (20 atoms, 36 k-points) on 4 vCPUs (AMD EPYC), summing to 31 min.", "r²SCAN single point, 80 runs (40 atoms, 16 k-points): 11 to 65 s each on 16 vCPUs, summing to 24 min.", "Together these used 8.8 vCPU-hours."]}}